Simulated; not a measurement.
{"formula": "Y2AuGa8", "space_group": "P4/mmm", "property": "orbital make-up of the electronic states", "method": {"name": "r²SCAN, with Löwdin's projections of the states", "program": "our DFT code", "known_error": "In our tests on 61 crystals, our DFT code and VASP agreed within 0.05 eV on a centre and 1 point on a share nine times in ten, but another choice of orbitals often changes a share by 10 to 60% of itself, and typically moves a centre by 0.1 eV, or by 0.3 for an early metal's d and 0.7 for a metal's p."}, "notes": ["Our DFT code projects the states on free atoms' orbitals, made orthogonal by Löwdin's method, and our own script averages over energy, so counts and shares are approximate.", "A shell's centre is the mean energy of the middle 80% of its filled states, over all its element's atoms, and its marks are the means around their 10% and 90% points. Its count includes its share of the bonds, so a formally empty shell has one too.", "Energies are from the Fermi level, and states are counted down to −12 eV, or −17 for Y 4d, Ga 4s and Ga 4p. A shell may have gaps between its marks, so its centre is a mean and needn't be a level. Weight in a distant band can pull a mark far out, and the centre too.", "Densities of states are of both spins, and are converged to about 5%, except beside narrow peaks and in dips. Those at the Fermi level are averaged over about 0.1 eV, so beside a steep edge they take in its tail.", "The rest of the states lies in shells that aren't named, such as most elements' outer s, or in no orbital, as between the atoms. Most metals' empty p shells aren't projected on, so their neighbours' counts and shares take in part of that weight.", "The d shell of Y is wide enough to take in part of the neighbours' states, so its weight in the filled states and at the Fermi level can be too high.", "These states are calculated without spin–orbit coupling, which would split Au 5d."], "values": {"filled_shells": {"Y 4d": {"electrons_per_atom": 2.4, "centre_eV": -2.97, "lower_mark_eV": -7.1, "upper_mark_eV": -0.6}, "Au 5d": {"electrons_per_atom": 9.4, "centre_eV": -6.33, "lower_mark_eV": -7.7, "upper_mark_eV": -4.6}, "Ga 4s": {"electrons_per_atom": 1.1, "centre_eV": -6.35, "lower_mark_eV": -9.6, "upper_mark_eV": -2.0}, "Ga 4p": {"electrons_per_atom": 2.0, "centre_eV": -3.65, "lower_mark_eV": -8.3, "upper_mark_eV": -0.8}}, "states_at_the_fermi_level_per_eV_per_atom": 0.34, "mean_states_per_eV_per_atom_in_ranges_from_the_fermi_level": {"−1.5 to 0 eV": 0.32, "−0.3 to 0 eV": 0.32, "0 to 0.3 eV": 0.35, "0 to 1.5 eV": 0.37}, "shares_at_the_fermi_level_percent": {"Ga 4p": 52, "Y 4d": 22, "Ga 4s": 19, "Au 5d": 3, "the rest": 4}, "states_at_the_fermi_level_per_eV_per_atom_of_its_element": {"Y 4d": 0.41, "Au 5d": 0.11, "Ga 4s": 0.091, "Ga 4p": 0.24}}, "structure": {"cell": {"a": 4.355, "c": 11.125}, "sites": [["Y", "2g", 0, 0, 0.3146], ["Au", "1a", 0, 0, 0], ["Ga", "2e", 0, 0.5, 0.5], ["Ga", "2h", 0.5, 0.5, 0.3061], ["Ga", "4i", 0, 0.5, 0.1322]], "relaxed_in": "r²SCAN", "starting_structure": "a calculated one from the Alexandria database"}, "ground_state": {"method": "r²SCAN", "program": "our DFT code", "energy_above_hull_meV_per_atom": 82, "magnetic_order": "none"}, "notes_on_the_results": {"notes": ["Within 1.5 eV of the Fermi level the density of states, per eV and atom and averaged over about 0.1 eV, is highest (0.47) at +0.60 eV. Within 1.5 eV of the Fermi level it is lowest (0.29) at +1.45 eV."]}, "run_times": {"this_property": ["Our DFT code, r²SCAN single point with density of states (11 atoms, 256 k-points, 1,350-point k-mesh for the density of states): 19 s on 16 vCPUs (AMD EPYC)."]}}